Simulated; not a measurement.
{"formula": "MgHgO2", "space_group": "R-3m", "property": "point defect", "of": {"defect": "Mg vacancy"}, "method": {"name": "r²SCAN supercell at one k-point, searched from several starting structures in PBEsol, corrected for its size, and set against HSE06's band edges", "program": "VASP 6.6.1, with our DFT code for the band edges and the permittivity, and pydefect 0.10.1 for the correction", "known_error": "This sort of defect wasn't checked systematically, but donors' levels deeper than 0.1 eV were 0.4 eV from measured ones on average, and anion vacancies' 0.6 eV; formation energies were 0.5 eV off for Schottky and Frenkel pairs, nearly all in halides, and a like calculation of neutral oxygen vacancies was 0.8 eV off."}, "notes": ["Charges from +2 to −2 were calculated, in a supercell of 64 atoms whose images lie 9.5 Å apart. There, at one mean-value k-point, away from Γ, VASP relaxed 33 defect structures with PBEsol, and then, with r²SCAN, the best at each charge that the defect held. A relaxation stops, often at its first step in the second functional, once it is predicted to gain under 4 meV more in the first or 8 meV in the second, and that gain is counted. One that runs out of steps may have up to 50 meV left. The size correction (after Kumagai and Oba) uses a static permittivity of 7.3 to 9.9 by axis.", "At a charge of 0 or above, the vacancy's holes can bond the anions around it in many ways. So further starting structures brought those anions together, or moved one towards the empty site. The most promising new structures, if any, were also relaxed in r²SCAN, and count where it finds them clearly lower. A still lower one isn't ruled out.", "The remaining notes are on the crystal's structure and ground state.", "The gap in r²SCAN is typically 20 to 30% too narrow, by our tests.", "With spin–orbit coupling a gap in r²SCAN is usually too narrow, so it needn't be nearer the real one than the gap without."], "caution": "Some of these results are doubtful; see the notes after them.", "structure": {"cell": {"a": 3.199, "c": 18.042}, "sites": [["Mg", "3a", 0, 0, 0], ["Hg", "3b", 0, 0, 0.5], ["O", "6c", 0, 0, 0.3905]], "relaxed_in": "r²SCAN", "starting_structure": "a calculated one, made by putting other elements into a structure from the Materials Project or the Crystallography Open Database and relaxing it with the learned potential PET-OMat"}, "values": {"host_band_gap_eV": 3.21, "stable_charges": [0, -1, -2], "further_charges_may_be_stable": true, "transition_levels": [{"charges": "0/-1", "above_valence_band_eV": null, "below_conduction_band_eV": null}, {"charges": "-1/-2", "above_valence_band_eV": 1.63, "below_conduction_band_eV": 1.58}], "formation_energy_with_fermi_level_at_valence_band_top_eV": {"0": null, "-1": 6.11, "-2": 7.74}, "formation_energy_with_fermi_level_in_mid_gap_eV": 4.5, "growth_for_these_energies": {"chemical_potentials_from_elements_at_0_K_eV": {"Mg": -5.13}, "in_equilibrium_with": ["elemental Hg", "solid MgO from the Materials Project"]}, "unpaired_electrons": {"0": 2, "-1": 1, "-2": 0}}, "ground_state": {"method": "r²SCAN", "program": "our DFT code", "energy_above_hull_meV_per_atom": 0, "magnetic_order": "none"}, "notes_on_the_results": {"notes": ["Aligned by the mean electrostatic potential, HSE06's valence-band top lies 0.79 eV below r²SCAN's, and its conduction-band bottom 0.02 eV above r²SCAN's, whose gap is 2.40 eV with the supercell's settings. These values leave out spin–orbit coupling, which narrows the ground state's gap by 0.13 eV. Unless it is said below, a deep level stays put while those edges move, so its depth changes by that edge's shift.", "No positive state was found to be stable in the gap (though the crossing (+1/0) lies only 0.10 eV inside the valence band). It isn't clear whether one of its orbitals shifts with a band edge from r²SCAN to HSE06, which leaves its acceptor level (between 0.41 and 1.20 eV above the valence-band top) unsettled.", "At a charge of −2, its 6 nearest O (at first 2.12 Å away) move about 0.25 Å outwards. At a charge of −1, with one unpaired electron and 65% of the atoms' spin on four O, its 6 nearest O (at first 2.12 Å away) move about 0.25 Å outwards. At a charge of 0, with two unpaired electrons and 75% of the atoms' spin on six O, its 6 nearest O (at first 2.12 Å away) move about 0.25 Å outwards.", "By these energies the crystal can't form from O₂ at 1000 K and 1 bar (−1.10 eV for O), so the growth that needs the least of that gas is taken, whether or not it is the best.", "The following capture's numbers are only for information, and aren't settled, since its level may in truth be shallow. At a charge of −2 the defect can capture a hole from the valence-band top, which frees 1.63 eV. The atoms then move, by 0.4 amu^½ Å in mass-weighted distance, and give 0.15 eV to phonons, so the emission peaks at 1.48 eV. Of that relaxation, 0.12 eV is the correction for the cell's size, mostly for the ions' polarisation beyond it. The motion and its forces are only those within the cell. They relax too little within the cell for the phonons' energy to be told from noise, but by a classical estimate the band is 0.21 eV wide at half its height at 300 K. As it came, that energy is 61 meV, for a Huang–Rhys factor of 2.5, which is only for information. The two states' parabolas cross 3.6 eV up, which is the classical barrier to capture without light. Any error in HSE06's gap passes into these energies.", "With the Fermi level at the valence-band top, Hg on Mg's site and a distant vacancy of Hg together cost 5.1 eV less, so there this vacancy may turn into such a pair.", "These numbers aren't settled, and are only for information. With the Fermi level at the valence-band top, the formation energy came out at 5.15 eV at a charge of +2, 5.01 eV at +1 and 4.91 eV at 0. Counted from the valence-band top, the runs put the level (0/−1) at 1.20 eV.", "The depth of the level (−1/−2) is nearly all the valence-band top's move to HSE06's and the size correction, so it may in truth be shallow. Each charge's spin was chosen at a k-point that splits degenerate levels, and in PBEsol unless another came close there, so a higher one may be the true one. HSE06 often makes so wide a gap too narrow, by a few tenths of an eV or, in the widest, by over 2 eV, so levels may lie further from one edge or both than is given, and one just inside the true gap may be missed. The edges' error also passes into the formation energies of charged states, and of those with a shallow or localised carrier."]}, "run_times": {"this_property": ["Our DFT code, r²SCAN single point (4 atoms, 196 k-points): 3 s on 4 vCPUs (AMD EPYC 9R45).", "Our DFT code, HSE06 single point with band energies (4 atoms, 196 k-points, bands at 3 k-points): 15 s on 16 vCPUs (Intel Xeon).", "Our DFT code, r²SCAN single point with band energies (4 atoms, 432 k-points, bands at 4 k-points): 4 s on 4 vCPUs (Intel Xeon 6975P-C).", "Our DFT code, r²SCAN DFPT Γ-point phonons, permittivity and Born charges with their ground state (4 atoms, 338 k-points, further k-points of its own for the field's response): 25 s on 4 vCPUs (Intel Xeon 6975P-C).", "pydefect, finite-size charge corrections, 39 runs: 2 to 5 s each on 4 vCPUs (AMD EPYC), summing to 1.8 min.", "Its runs, timed or not, include those on the perfect crystal, and any on an element, but not those behind its hull of competing phases."]}}